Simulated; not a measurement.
{"formula": "C6H15Cl3N3Sc", "space_group": "P2_1/m", "property": "band gap under pressure", "method": {"name": "r²SCAN+rVV10, from cells of slightly less and more volume with the shape and atoms relaxed, at 0 K", "program": "dft", "known_error": "In our tests of r²SCAN on nine mostly stiff crystals without moments, the gap's dE/d ln V was on average 1.0 eV from the measured one and its dE/dP 7 meV per GPa, though a soft crystal's error per GPa can be many times that."}, "notes": ["Its molecules, chains or layers are only weakly bound to one another, so the modulus, and any slope per GPa, is rough.", "The remaining notes are on the crystal's structure and ground state.", "In a crystal of molecules, the gap in r²SCAN+rVV10 was typically 35 to 45% narrower than by G₀W₀ in our tests."], "values": {"gap_slope_with_pressure_meV_per_GPa": -139, "gap_slope_with_log_volume_eV": 1.36, "least_direct_gap_slope_with_log_volume_eV": 1.48, "hydrostatic_bulk_modulus_GPa": 9.8}, "structure": {"cell": {"a": 7.365, "b": 11.963, "c": 7.981, "beta": 119.34}, "sites": [["N", "2e", 0.2187, 0.25, 0.4902], ["N", "4f", 0.4811, 0.1533, 0.7442], ["H", "2e", 0.0876, 0.25, 0.1873], ["H", "2e", 0.7143, 0.25, 0.723], ["H", "2e", 0.7231, 0.25, 0.9518], ["H", "4f", 0.0545, 0.6758, 0.7193], ["H", "4f", 0.2494, 0.076, 0.4956], ["H", "4f", 0.3309, 0.5545, 0.0165], ["H", "4f", 0.3011, 0.5264, 0.2198], ["H", "4f", 0.4414, 0.1493, 0.4597], ["H", "4f", 0.4703, 0.5183, 0.7849], ["Sc", "2e", 0.2346, 0.25, 0.7909], ["C", "2e", 0.0388, 0.25, 0.2969], ["C", "2e", 0.6213, 0.25, 0.7968], ["C", "4f", 0.3491, 0.1496, 0.5347], ["C", "4f", 0.4135, 0.5477, 0.1727], ["Cl", "2e", 0.4572, 0.25, 0.1314], ["Cl", "4f", 0.0149, 0.0904, 0.7132]], "relaxed_in": "r²SCAN+rVV10", "starting_structure": "a measured one from the Crystallography Open Database"}, "ground_state": {"method": "r²SCAN+rVV10", "program": "dft", "energy_above_hull_meV_per_atom": 160, "band_gap_eV": 4.8, "magnetic_order": "none"}, "notes_on_the_results": {"notes": ["With 2% less and more volume (steps of 0.02 in ln V), and the shape and atoms relaxed, the pressure changes by +0.20 and −0.19 GPa, which is a bulk modulus of 9.8 GPa. Each 1% of volume changes a by 0.60%, b by 0.32% and c by −0.05%, and the angles too.", "The r²SCAN+rVV10 gap changes by −28 meV when squeezed and by +27 meV when stretched, so dE/d ln V is 1.36 eV and dE/dP is −139.4 meV per GPa.", "The least direct gap changes by −28 meV when squeezed and by +31 meV when stretched, so its dE/d ln V is 1.48 eV and its dE/dP is −151.8 meV per GPa."]}, "run_times": {"this_property": ["r²SCAN+rVV10 relaxation in a fixed cell, 9 runs (56 atoms, 60 k-points): from 28 s (1 step) to 81 s (6 steps) on 16 vCPUs (Intel Xeon), summing to 7.0 min.", "r²SCAN+rVV10 single point with band energies, 3 runs (56 atoms, 18 k-points, bands at 19 k-points): 13 to 26 s each on 16 vCPUs (Intel Xeon), summing to 54 s.", "Together these used 2.1 vCPU-hours."]}}